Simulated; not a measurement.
{"formula": "Ag2Ga2TeS3", "space_group": "C2", "property": "Seebeck coefficient against doping and temperature", "of": {"carriers": "holes"}, "method": {"name": "Boltzmann equation at a constant relaxation time, on HSE06's bands with spin–orbit coupling, as our own script fitted them to its levels and r²SCAN's", "program": "The DFT code and BoltzTraP2 26.3.1"}, "notes": ["BoltzTraP2 interpolated the bands from 381 k-points that symmetry leaves distinct, and misses further points near the edges by about 1 meV.", "Each mass is that of one parabolic band with as many holes and the same conductivity or Seebeck coefficient.", "The values without an axis are for grains of all orientations side by side. In so low a symmetry the axes are the conductivity's principal ones, which are found anew at each doping and temperature.", "While one sign of carrier conducts, the coefficient depends on how the relaxation time changes with energy, and not on its length. The second set of values has scattering in proportion to the density of states, which in doped crystals missed measurements by more, nearly always falling short, and sometimes had the wrong sign.", "Doping only moves the Fermi level in the static crystal's bands, which is crude at 10²¹ per cm³. Phonon drag and polarons are left out, and whether the crystal can be so doped or so heated isn't calculated.", "The remaining notes are on the crystal's structure and ground state.", "r²SCAN puts Cu's and Ag's filled d levels too high, so such a compound's gap is typically 0.6 to 1.1 eV too narrow, and can close."], "caution": "Some of these results are doubtful; see the notes after them.", "structure": {"cell": {"a": 12.124, "b": 5.797, "c": 6.044, "beta": 117.53}, "sites": [["Ag", "4c", 0.143, 0, 0.8735], ["Ga", "4c", 0.1292, 0.4557, 0.3928], ["Te", "2a", 0, 0.703, 0], ["S", "2b", 0, 0.2462, 0.5], ["S", "4c", 0.2492, 0.7123, 0.7033]], "relaxed_in": "r²SCAN", "starting_structure": "a calculated one, made by putting other elements into a structure from the Materials Project or the Crystallography Open Database and relaxing it with the learned potential PET-OMat"}, "values": {"net_doping_per_cm3": [1e+18, 1e+19, 1e+20, 1e+21], "seebeck_coefficient_microvolt_per_K": {"300 K": [484, 296, 168, 101], "600 K": [688, 491, 306, 153], "900 K": [765, 567, 371, 188]}, "seebeck_coefficient_with_scattering_by_density_of_states_microvolt_per_K": {"300 K": [374, 184, 33, -31], "600 K": [534, 337, 150, 15], "900 K": [631, 433, 238, 74]}, "seebeck_coefficient_by_axis_microvolt_per_K": {"best conducting": {"300 K": [467, 279, 148, 79], "600 K": [659, 462, 278, 131], "900 K": [742, 544, 350, 171]}, "second": {"300 K": [506, 318, 178, 95], "600 K": [694, 497, 309, 151], "900 K": [769, 571, 375, 205]}, "third": {"300 K": [506, 320, 209, 141], "600 K": [739, 542, 354, 185], "900 K": [794, 595, 398, 192]}}, "conductivity_over_relaxation_time_1e18_per_ohm_m_s": {"300 K": [0.039, 0.37, 2.9, 17], "600 K": [0.018, 0.18, 1.7, 12], "900 K": [0.011, 0.11, 1.1, 9.2]}, "conductivity_over_relaxation_time_by_axis_1e18_per_ohm_m_s": {"best conducting": {"300 K": [0.067, 0.64, 4.6, 21], "600 K": [0.026, 0.26, 2.3, 15], "900 K": [0.014, 0.14, 1.4, 11]}, "second": {"300 K": [0.03, 0.3, 2.6, 16], "600 K": [0.016, 0.16, 1.5, 11], "900 K": [0.01, 0.1, 1.0, 8.4]}, "third": {"300 K": [0.018, 0.18, 1.5, 14], "600 K": [0.012, 0.12, 1.2, 11], "900 K": [0.0093, 0.093, 0.92, 8.4]}}, "fermi_level_below_the_valence_band_top_eV": {"300 K": [-0.07, -0.01, 0.07, 0.17], "600 K": [-0.26, -0.14, -0.02, 0.12], "900 K": [-0.48, -0.3, -0.12, 0.07]}, "conductivity_mass_in_electron_masses": {"300 K": [0.73, 0.76, 0.97, 1.7], "600 K": [1.6, 1.6, 1.7, 2.3], "900 K": [2.5, 2.5, 2.6, 3.1]}, "seebeck_mass_in_electron_masses": {"300 K": [0.93, 0.99, 1.6, 3.6], "600 K": [2.3, 2.3, 2.5, 3.1], "900 K": [2.7, 2.7, 2.8, 2.9]}, "highest_power_factor_over_relaxation_time_1e10_W_per_m_K2_s": {"300 K": 17, "600 K": 28, "900 K": 32}, "doping_at_that_power_factor_per_cm3": {"300 K": 9e+20, "600 K": 9e+20, "900 K": 1e+21}, "seebeck_coefficient_at_that_power_factor_microvolt_per_K": {"300 K": 105, "600 K": 162, "900 K": 188}, "gap_of_these_bands_eV": 1.87}, "ground_state": {"method": "r²SCAN", "program": "dft", "energy_above_hull_meV_per_atom": 25, "magnetic_order": "none"}, "notes_on_the_results": {"notes": ["The bands are r²SCAN's, corrected by a fit to HSE06's own levels at 41 k-points. Near the edges the fit misses a point that is left out of it by about 4 meV, on average.", "The bands have a gap of 1.87 eV, against a gap of 1.30 eV in r²SCAN with spin–orbit coupling.", "Within 0.3 eV of their top, the valence bands have maxima at Γ (one valley), at a point near k = (0.58, 0, 0.33) (2 valleys, with one spin, 0.14 eV lower), at Γ (one valley, 0.17 eV lower), at the zone-boundary point k = (0.5, 0.5, −0.5) (2 valleys, with one spin, 0.21 eV lower) and further off at other points. Here k is in the reciprocal axes of the conventional cell. Valleys with a barrier of under 15 meV between them count as one. Where the coupling parts the spins, a valley that is named for a point may lie beside it.", "The highest power factor is sought among the dopings of 10¹⁷ to 10²¹ per cm³ that give the coefficient the carriers' own sign, and leave the Fermi level within 0.5 eV of the gap. At 900 K it is still rising at one of those limits."], "on_the_method": {"known_error": "In our only tests with gaps over 1 eV in r²SCAN, on three oxides and TiCoSb, whose gaps reach 2.2 eV, it fell short of all 14 measured coefficients, typically by a third."}}, "run_times": {"this_property": ["r²SCAN+SOC single point with band energies, 8 runs (8 atoms, 60 k-points): from 13 s (bands at 10 k-points) to 41 s (bands at 85 k-points) on 16 vCPUs (AMD EPYC), summing to 3.5 min.", "Gaussian-process model of a hybrid's correction to the bands, 3 runs: 2 s each on 4 vCPUs (AMD EPYC), summing to 6 s.", "HSE06+SOC single point with band energies, 2 runs (8 atoms, 3×3×3 k-mesh, light settings): 2.5 min (bands at 13 k-points) and 3.9 min (bands at 18 k-points) on 16 vCPUs (AMD EPYC).", "BoltzTraP2, band interpolation and Boltzmann transport (8 atoms, 8 bands, 381 irreducible k-points): 14 s on 4 vCPUs (AMD EPYC).", "BoltzTraP2, band interpolation and search for valleys (8 atoms, 8 bands, 381 irreducible k-points): 12 s on 4 vCPUs (AMD EPYC).", "Together these used 2.7 vCPU-hours."]}}